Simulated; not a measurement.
{"material": "amorphous SiO₂/largely crystalline HfO₂ with an oxide layer of 50% Al and 50% Ba", "family": "dipole layers between amorphous silica and largely crystalline hafnia", "design": {"dopant": "Ba", "codopant": "Al", "share": 50}, "added_cations_1e14_per_cm2": {"Al": 3.63, "Ba": 3.63}, "method": "Learned potentials made this structure. NEP89 quenched the two films, and PET-MAD relaxed them, and then, with every mass set to 25 u, melted the middle of the stack at 5000 K, held it at 3200 K for 4.5 ps, cooled it to 1400 K in 9 ps and then to 100 K, and relaxed it. r²SCAN at 500 eV (PAW, Γ point, dipole correction) then relaxed it for up to 12 steps, towards 0.12 eV/Å. Atoms tagged 0 stayed where the potentials put them, and those tagged 2 moved as one body. The undoped stacks' and crystalline oxides' values were calculated beforehand in the DFT code, with the same PAW files. A threshold shift is the vacuum step of a blank, which is the same stack with a layer of HfO₂, less this stack's.", "check_against_measurements": "This method missed its check: for six elements, differences between mean shifts were 0.32 V off, where 0.25 was allowed and predicting no change gives 0.44. That supports a large change's direction, and not its size. The other quantities are unchecked. Measured with Al alone, in other stacks: +40 mV for each 10¹⁴/cm² (Suarez-Segovia et al., IEEE Electron Device Letters), and +0.12 V for 0.56 nm of its oxide (Zheng et al., IEEE Transactions on Electron Devices, 2022). No measured shift was compared for Ba.", "limits": "There is no silicon channel, gate metal or fixed charge, and the layer was put at the interface by hand. The potentials have no explicit long-range electrostatics. PET-MAD's energies favour large dipoles more than r²SCAN's do, so it probably exaggerates differences between layers. The slab's free faces can set its gap. The melt's height is fixed by an assumed volume for each oxide, which the added thickness mostly repeats.", "note": "This is one small glass. Its step scatters from glass to glass by 0.6 to 1.2 V, depending on the layer, so only the mean of many is a prediction. A state's shares are as the DFT code divides it among the atoms, and another division would give other shares.", "zero_of_the_shifts": "The blank only adds HfO₂ to HfO₂, which should shift nothing, yet its vacuum step lies 0.26 ± 0.05 V from that of the stack with no layer, for an unknown cause. So the zero of these shifts is unsure by about that much, and those from the blank were mostly more negative than the measured ones.", "threshold_shift_of_all_cells_V": {"mean": -0.695, "standard_error": 0.081, "cells": 128, "mean_from_the_stack_with_no_layer": -0.43}, "r2SCAN": {"vacuum_step_hafnia_less_silica_eV": 0.167, "slab_gap_eV": 3.859, "highest_filled_state_shares": {"Si": 0.0, "O": 0.95, "Hf": 0.05, "Ba": 0.0, "Al": 0.0}, "lowest_empty_state_shares": {"Si": 0.19, "O": 0.69, "Hf": 0.02, "Ba": 0.09, "Al": 0.01}, "threshold_shift_V": -2.188, "largest_force_left_eV_per_angstrom": 0.103, "dopants": {"Al": {"effective_coordination_number": 3.94, "oxygen_bond_angstrom": 1.764, "share_of_its_oxygens_on_Si": 0.43, "share_of_its_oxygens_on_Hf": 0.36}, "Ba": {"effective_coordination_number": 4.94, "oxygen_bond_angstrom": 2.678, "share_of_its_oxygens_on_Si": 0.44, "share_of_its_oxygens_on_Hf": 0.44}}, "Si_O_Si_bridges": 43, "oxygens_on_one_Si": 10, "O_O_bonds": 0}, "structure_from_the_learned_potentials": {"cell_angstrom": [10.5, 10.5, 29.0], "elements": "Si O O Si O O Si O O O O O O O O O O O Si Si O Si O O O O Si Si O O Si O O Si Si O Si O Si Si O O O O Si Si O O O O O O O Si Si O O O Si Si Si O O Si O O O Si O O O Si O Hf Hf O Hf O O O Hf O O Hf O O O O O O Hf Hf Hf O O O O Hf O Hf Hf O O Hf Hf O O Hf O Hf Hf O Hf O Hf O Hf O O O O O Hf O O Hf O O O Hf O O O O O O O O O O O Hf O Hf Ba O Al O O Ba O Al O O Al Ba Ba O O O O Al", "tags": "110110010111001001101111011001000100010100000111100100100011011010001010111222122112212221121211222211121221122221121111221122121121211221221112111111111111111111", "positions_angstrom": [[4.122, 9.908, 11.378], [3.524, 6.84, 9.634], [6.627, 9.704, 5.321], [7.539, 7.77, 12.88], [6.44, 4.546, 12.735], [6.718, 4.893, 7.515], [4.509, 2.993, 8.228], [5.872, 2.94, 9.091], [7.6, 8.615, 7.613], [0.154, 0.809, 12.253], [5.385, 5.902, 10.986], [6.899, 10.366, 9.827], [5.556, 5.339, 5.178], [1.045, 4.351, 5.838], [4.005, 9.841, 9.785], [8.348, 3.036, 8.178], [1.243, 9.675, 5.452], [7.535, 4.627, 10.136], [10.318, 7.926, 14.456], [0.204, 8.68, 6.228], [4.391, 8.307, 11.637], [6.937, 0.12, 11.454], [2.741, 10.36, 12.092], [1.066, 7.264, 13.689], [4.457, 6.346, 7.297], [7.295, 9.209, 12.156], [4.908, 7.318, 10.415], [7.862, 9.688, 6.398], [9.864, 2.401, 6.141], [1.734, 1.531, 10.268], [4.021, 10.445, 8.337], [7.293, 3.114, 5.73], [2.915, 6.08, 5.204], [0.43, 2.146, 9.443], [3.371, 5.82, 8.36], [4.822, 3.277, 6.648], [7.117, 3.914, 8.758], [8.955, 8.901, 9.723], [1.555, 5.878, 6.094], [6.877, 5.363, 11.414], [3.652, 4.265, 8.777], [3.831, 10.454, 5.217], [1.917, 5.953, 7.675], [3.85, 1.557, 8.427], [6.113, 4.17, 6.176], [1.338, 0.321, 11.32], [6.195, 7.905, 9.63], [8.906, 7.957, 13.683], [5.336, 0.344, 11.902], [1.891, 1.73, 6.07], [5.171, 9.845, 7.356], [10.166, 0.765, 8.914], [8.015, 0.734, 6.886], [0.844, 2.901, 6.574], [9.811, 0.005, 15.742], [9.223, 9.119, 5.72], [2.683, 10.059, 7.502], [0.941, 3.118, 8.188], [10.319, 9.65, 9.204], [7.4, 8.932, 9.198], [2.395, 0.167, 6.015], [0.206, 9.488, 14.838], [7.625, 7.321, 19.289], [8.362, 2.306, 6.707], [0.916, 9.512, 10.404], [4.749, 7.971, 5.298], [0.517, 7.113, 5.836], [4.431, 6.442, 5.683], [7.849, 6.618, 11.745], [0.293, 8.938, 7.835], [10.047, 2.914, 10.542], [5.069, 9.499, 5.757], [10.235, 8.801, 18.296], [6.758, 1.947, 19.673], [9.427, 0.238, 18.476], [3.77, 9.028, 22.003], [4.887, 7.28, 22.292], [6.252, 0.277, 23.764], [5.275, 9.0, 18.107], [3.768, 5.534, 22.004], [4.885, 0.279, 22.289], [2.317, 7.148, 19.665], [5.922, 4.918, 15.31], [7.551, 9.022, 23.393], [3.77, 2.031, 22.002], [10.373, 7.27, 20.297], [9.02, 5.526, 22.004], [6.296, 2.023, 21.806], [8.695, 0.273, 23.814], [7.595, 3.803, 19.905], [8.911, 7.414, 17.458], [2.302, 9.027, 23.396], [0.906, 5.585, 19.707], [3.446, 3.781, 23.816], [10.12, 5.805, 18.117], [5.03, 3.893, 20.074], [8.695, 3.771, 23.813], [4.885, 3.782, 22.29], [8.7, 7.275, 23.82], [7.547, 2.022, 23.39], [4.191, 0.297, 18.262], [3.709, 5.864, 13.609], [5.491, 2.021, 18.124], [2.3, 2.029, 23.392], [3.806, 7.5, 18.395], [1.004, 3.779, 23.766], [9.022, 9.022, 22.003], [1.092, 8.853, 19.759], [6.209, 7.283, 13.656], [10.139, 7.274, 22.295], [10.135, 3.774, 22.29], [1.051, 9.018, 21.812], [7.55, 5.524, 23.393], [0.034, 0.149, 20.108], [6.467, 8.885, 19.744], [3.451, 7.281, 23.822], [2.242, 1.752, 16.362], [7.521, 5.085, 17.798], [0.337, 0.743, 16.863], [5.185, 0.295, 20.124], [6.298, 9.021, 21.808], [6.258, 7.275, 23.766], [3.894, 3.6, 18.318], [2.337, 4.758, 18.548], [6.254, 3.778, 23.764], [2.299, 5.53, 23.396], [2.804, 1.846, 18.401], [1.046, 2.023, 21.808], [8.435, 2.005, 18.314], [9.103, 3.939, 18.284], [6.298, 5.524, 21.808], [3.595, 0.338, 16.236], [1.048, 5.523, 21.81], [10.302, 3.911, 19.99], [9.731, 3.635, 16.365], [3.446, 0.28, 23.814], [9.019, 2.022, 22.0], [3.439, 3.368, 16.388], [1.008, 7.274, 23.771], [1.004, 0.279, 23.765], [7.701, 10.486, 19.562], [6.446, 5.483, 19.658], [5.15, 7.247, 20.17], [10.136, 0.273, 22.29], [6.875, 2.634, 14.479], [3.12, 7.299, 16.624], [6.362, 5.835, 16.685], [8.7, 9.774, 16.683], [1.308, 2.592, 14.83], [1.905, 5.562, 12.065], [7.198, 7.331, 16.502], [9.463, 2.118, 12.028], [10.075, 7.128, 15.835], [2.784, 9.45, 18.774], [5.428, 5.662, 13.807], [3.508, 8.506, 14.54], [1.598, 5.339, 15.946], [9.141, 1.215, 14.929], [5.076, 5.697, 18.008], [7.815, 1.367, 11.929], [9.386, 3.27, 13.348], [10.074, 2.746, 14.876]]}, "structure_after_r2SCAN": {"cell_angstrom": [10.5, 10.5, 29.0], "elements": "Si O O Si O O Si O O O O O O O O O O O Si Si O Si O O O O Si Si O O Si O O Si Si O Si O Si Si O O O O Si Si O O O O O O O Si Si O O O Si Si Si O O Si O O O Si O O O Si O Hf Hf O Hf O O O Hf O O Hf O O O O O O Hf Hf Hf O O O O Hf O Hf Hf O O Hf Hf O O Hf O Hf Hf O Hf O Hf O Hf O O O O O Hf O O Hf O O O Hf O O O O O O O O O O O Hf O Hf Ba O Al O O Ba O Al O O Al Ba Ba O O O O Al", "tags": "110110010111001001101111011001000100010100000111100100100011011010001010111222122112212221121211222211121221122221121111221122121121211221221112111111111111111111", "positions_angstrom": [[4.275, 9.832, 11.385], [3.618, 6.779, 9.66], [6.627, 9.704, 5.321], [7.808, 7.616, 12.984], [6.718, 4.406, 12.75], [6.718, 4.893, 7.515], [4.509, 2.993, 8.228], [5.868, 2.95, 9.093], [7.6, 8.615, 7.613], [0.321, 0.677, 12.242], [5.46, 5.796, 11.061], [7.029, 10.221, 9.958], [5.556, 5.339, 5.178], [1.045, 4.351, 5.838], [4.135, 9.836, 9.783], [8.348, 3.036, 8.178], [1.243, 9.675, 5.452], [7.593, 4.618, 10.106], [10.677, 7.488, 14.455], [0.204, 8.68, 6.228], [4.538, 8.228, 11.639], [7.112, -0.032, 11.588], [2.884, 10.307, 12.046], [1.394, 6.838, 13.625], [4.457, 6.346, 7.297], [7.523, 9.108, 12.363], [5.018, 7.207, 10.442], [7.862, 9.688, 6.398], [9.864, 2.401, 6.141], [1.817, 1.486, 10.23], [4.021, 10.445, 8.337], [7.293, 3.114, 5.73], [2.915, 6.08, 5.204], [0.48, 2.106, 9.46], [3.371, 5.82, 8.36], [4.822, 3.277, 6.648], [7.117, 3.914, 8.758], [9.052, 8.789, 9.723], [1.555, 5.878, 6.094], [6.997, 5.294, 11.445], [3.652, 4.265, 8.777], [3.831, 10.454, 5.217], [1.917, 5.953, 7.675], [3.85, 1.557, 8.427], [6.113, 4.17, 6.176], [1.491, 0.243, 11.278], [6.299, 7.769, 9.628], [9.244, 7.64, 13.699], [5.502, 0.203, 11.976], [1.891, 1.73, 6.07], [5.171, 9.845, 7.356], [10.203, 0.728, 8.938], [8.015, 0.734, 6.886], [0.844, 2.901, 6.574], [10.306, -0.436, 15.818], [9.223, 9.119, 5.72], [2.683, 10.059, 7.502], [0.941, 3.118, 8.188], [10.377, 9.612, 9.226], [7.489, 8.828, 9.23], [2.395, 0.167, 6.015], [0.648, 9.026, 14.87], [8.189, 6.814, 19.395], [8.362, 2.306, 6.707], [1.04, 9.462, 10.347], [4.749, 7.971, 5.298], [0.517, 7.113, 5.836], [4.431, 6.442, 5.683], [7.947, 6.574, 11.715], [0.293, 8.938, 7.835], [10.121, 2.825, 10.604], [5.069, 9.499, 5.757], [10.786, 8.291, 18.364], [7.311, 1.445, 19.759], [9.971, -0.267, 18.569], [4.364, 8.491, 22.092], [5.482, 6.742, 22.381], [6.847, -0.261, 23.853], [5.816, 8.506, 18.194], [4.363, 4.996, 22.092], [5.48, -0.259, 22.378], [2.88, 6.637, 19.748], [6.436, 4.605, 15.398], [8.145, 8.485, 23.482], [4.364, 1.493, 22.09], [10.94, 6.737, 20.372], [9.615, 4.988, 22.093], [6.891, 1.485, 21.895], [9.289, -0.265, 23.904], [8.168, 3.305, 19.987], [9.484, 6.884, 17.572], [2.897, 8.489, 23.486], [1.492, 5.067, 19.801], [4.04, 3.243, 23.905], [10.727, 5.292, 18.173], [5.613, 3.354, 20.14], [9.289, 3.234, 23.902], [5.479, 3.244, 22.378], [9.294, 6.737, 23.91], [8.142, 1.484, 23.479], [4.728, -0.209, 18.346], [4.119, 5.556, 13.825], [6.044, 1.499, 18.196], [2.894, 1.491, 23.481], [4.363, 7.005, 18.488], [1.598, 3.242, 23.854], [9.616, 8.485, 22.092], [1.64, 8.334, 19.85], [6.521, 7.088, 13.811], [10.733, 6.737, 22.384], [10.729, 3.236, 22.379], [1.645, 8.48, 21.901], [8.145, 4.986, 23.482], [0.593, -0.384, 20.188], [7.017, 8.38, 19.833], [4.046, 6.744, 23.912], [2.76, 1.299, 16.437], [8.095, 4.608, 17.863], [0.878, 0.267, 16.915], [5.74, -0.22, 20.198], [6.893, 8.483, 21.897], [6.852, 6.737, 23.855], [4.468, 3.1, 18.377], [2.914, 4.247, 18.624], [6.848, 3.24, 23.853], [2.894, 4.992, 23.484], [3.348, 1.367, 18.453], [1.641, 1.485, 21.897], [8.99, 1.506, 18.424], [9.666, 3.434, 18.389], [6.892, 4.987, 21.896], [4.074, -0.146, 16.305], [1.642, 4.985, 21.899], [10.88, 3.396, 20.062], [10.288, 3.135, 16.478], [4.04, -0.257, 23.903], [9.614, 1.484, 22.089], [4.002, 2.889, 16.439], [1.603, 6.736, 23.86], [1.598, -0.259, 23.854], [8.259, 9.969, 19.648], [7.013, 4.974, 19.761], [5.718, 6.731, 20.257], [10.73, -0.264, 22.379], [7.314, 2.354, 14.624], [3.633, 6.837, 16.728], [6.918, 5.426, 16.817], [9.228, 9.328, 16.78], [1.795, 2.128, 14.883], [2.48, 5.148, 12.167], [7.756, 6.908, 16.645], [9.64, 1.976, 12.103], [10.499, 6.65, 15.824], [3.333, 8.952, 18.882], [5.838, 5.432, 13.992], [3.749, 8.148, 14.661], [2.097, 4.884, 16.048], [9.621, 0.773, 15.011], [5.638, 5.209, 18.105], [7.987, 1.233, 12.03], [9.714, 2.956, 13.542], [10.556, 2.29, 14.955]]}, "run_times": ["melt and quench of 2 cells with the learned potential PET-MAD, 64 runs (162 atoms): 2,515 to 5,271 s each on 4 vCPUs (AMD EPYC, Intel Xeon).", "r²SCAN relaxation, 128 runs (162 atoms): 84 to 915 s each on 16 vCPUs (AMD EPYC, Intel Xeon).", "HSE06 single point, 4 runs (162 atoms): 379 to 1,149 s each on 16 vCPUs (AMD EPYC, Intel Xeon)."]}